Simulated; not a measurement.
{"formula": "SbO2", "space_group": "C2/c", "property": "point defect", "of": {"defect": "O vacancy", "site": ["O", "8f", 0.1924, 0.4483, 0.6761]}, "method": {"name": "r²SCAN supercell at one k-point, searched from several starting structures in PBEsol, corrected for its size, and set against HSE06's band edges", "program": "VASP 6.6.1, with our DFT code for the band edges and the permittivity, and pydefect 0.10.1 for the correction", "known_error": "Seven anion vacancies' levels were 0.6 eV from measured ones on average; formation energies were 0.5 eV off for Schottky and Frenkel pairs, nearly all in halides, and a like calculation of neutral oxygen vacancies was 0.8 eV off."}, "notes": ["The remaining notes are on the crystal's structure and ground state.", "The gap in r²SCAN is typically 20 to 30% too narrow, by our tests."], "caution": "Some of these results are doubtful; see the notes after them.", "structure": {"cell": {"a": 12.127, "b": 4.864, "c": 5.406, "beta": 104.21}, "sites": [["Sb", "4c", 0.25, 0.25, 0], ["Sb", "4e", 0, 0.2124, 0.25], ["O", "8f", 0.0938, 0.0876, 0.9657], ["O", "8f", 0.1924, 0.4483, 0.6761]], "relaxed_in": "r²SCAN", "starting_structure": "a measured one from the Crystallography Open Database"}, "values": {"host_band_gap_eV": 3.51, "stable_charges": [2, 0, -1, -2], "transition_levels": [{"charges": "+2/0", "above_valence_band_eV": 1.6, "below_conduction_band_eV": 1.92}, {"charges": "0/-1", "above_valence_band_eV": 2.49, "below_conduction_band_eV": 1.02}, {"charges": "-1/-2", "above_valence_band_eV": 2.62, "below_conduction_band_eV": 0.9}], "formation_energy_with_fermi_level_at_valence_band_top_eV": {"+2": -1.54, "+1": 0.21, "0": 1.65, "-1": 4.14, "-2": 6.76}, "formation_energy_with_fermi_level_in_mid_gap_eV": 1.65, "growth_for_these_energies": {"favours_the_defect": "most", "chemical_potentials_from_elements_at_0_K_eV": {"O": -1.96}, "in_equilibrium_with": ["solid Sb₂O₃ from the Materials Project"]}, "opposite_growth": {"chemical_potentials_from_elements_at_0_K_eV": {"O": -1.1}, "in_equilibrium_with": ["O₂ gas at 1000 K and 1 bar"], "adds_to_formation_energy_eV": 0.86}, "unpaired_electrons": {"+2": 0, "0": 0, "-1": 1, "-2": 0}, "capture_of_a_carrier": {"charge_before": 2, "captures": "electron", "zero_phonon_line_eV": 1.76, "relaxation_energy_eV": 1.02, "mean_phonon_energy_meV": 47, "huang_rhys_factor": 21.8, "classical_barrier_to_nonradiative_capture_eV": 0.13, "emission_peak_if_radiative_eV": 0.73, "emission_width_at_300_K_eV": 0.61}}, "ground_state": {"method": "r²SCAN", "program": "our DFT code", "energy_above_hull_meV_per_atom": 0, "magnetic_order": "none"}, "notes_on_the_results": {"notes": ["Charges from +2 to −2 were calculated, in a supercell of 72 atoms whose images lie 10.2 Å apart. There, at one mean-value k-point, away from Γ, VASP relaxed 16 defect structures with PBEsol, and then, with r²SCAN, the best at each charge that the defect held. A relaxation stops, often at its first step in the second functional, once it is predicted to gain under 4 meV more in the first or 8 meV in the second, and that gain is counted. One that runs out of steps may have up to 50 meV left. The size correction (after Kumagai and Oba) uses a static permittivity of 12 to 31 by axis. Of two sites it is on the one that is lowest at a charge of 0, by 0.36 eV in PBEsol. Its other charges were started only there, and on another site its levels may differ.", "Aligned by the mean electrostatic potential, HSE06's valence-band top lies 0.49 eV below r²SCAN's, and its conduction-band bottom 0.28 eV above r²SCAN's, whose gap is 2.73 eV with the supercell's settings. These values leave out spin–orbit coupling, which hardly changes the ground state's gap. Unless it is said below, a deep level stays put while those edges move, so its depth changes by that edge's shift.", "The level (+2/0) takes more than one electron at once (negative U), and there the charge +1 lies 0.16 eV higher.", "At a charge of 0, its 2 nearest Sb (at first 1.97 Å away) move about 0.1 Å inwards. At a charge of −1, with one unpaired electron and 48% of the atoms' spin on two Sb and one O, its 2 nearest Sb (at first 1.97 Å away) move about 0.1 Å inwards. At a charge of +2, its 2 nearest Sb (at first 1.97 Å away) move about 0.3 Å outwards. At a charge of −2, its 2 nearest Sb (at first 1.97 Å away) move about 0.1 Å inwards.", "At a charge of +2 the defect can capture an electron from the conduction-band bottom, which frees 1.76 eV. The atoms then move, by 4.2 amu^½ Å in mass-weighted distance, and give 1.02 eV to phonons, so the emission peaks at 0.73 eV. Of that relaxation, 0.27 eV is the correction for the cell's size, mostly for the ions' polarisation beyond it. The motion and its forces are only those within the cell. By the forces that set off that motion, the phonons' mean energy is 47 meV, and so the Huang–Rhys factor is 22. That makes the band 0.52 eV wide at half its height in the cold, and 0.61 eV at 300 K. The two states' parabolas cross 0.13 eV up, which is the classical barrier to capture without light. Any error in HSE06's gap passes into these energies. This capture is at the level (+2/+1), 1.76 eV above the valence-band top and 1.76 eV below the conduction-band bottom. That isn't among the levels above, since the state at a charge of +1 misses being stable by 0.16 eV where it comes nearest. In that state, with one unpaired electron and 58% of the atoms' spin on two Sb and three O, its 2 nearest Sb (at first 1.97 Å away) move about 0.1 Å outwards. Stiff modes rule the phonons' mean energy, so the Huang–Rhys factor is a lower bound. In our tests in GaN, this method's emission peaks were 0.15 to 0.9 eV too low.", "O₂ is taken as no richer than at 1000 K and 1 bar, and all else is at 0 K. With the Fermi level less than 0.77 eV above the valence-band top, or less than 0.13 eV below the conduction-band bottom, its energy is below zero, so it would form until it had pushed the Fermi level back.", "The charge −1 is stable by only 0.06 eV, which is within this method's error, so it may not be stable at all. HSE06 often makes so wide a gap too narrow, by a few tenths of an eV or, in the widest, by over 2 eV, so levels may lie further from one edge or both than is given, and one just inside the true gap may be missed. The edges' error also passes into the formation energies of charged states, and of those with a shallow or localised carrier."]}, "run_times": {"this_property": ["Our DFT code, r²SCAN single point (12 atoms, 60 k-points): 4 s on 4 vCPUs (AMD EPYC).", "Our DFT code, HSE06 single point with band energies (12 atoms, 60 k-points, bands at 3 k-points): 2.5 min on 16 vCPUs (Intel Xeon).", "Our DFT code, r²SCAN single point with band energies (12 atoms, 120 k-points, bands at 4 k-points): 8 s on 4 vCPUs (AMD EPYC).", "Our DFT code, r²SCAN DFPT Γ-point phonons, permittivity and Born charges with their ground state (12 atoms, 100 k-points, further k-points of its own for the field's response): 26 s on 16 vCPUs (AMD EPYC).", "pydefect, finite-size charge corrections, 18 runs: 1 to 2 s each on 4 vCPUs, summing to 29 s.", "Its runs, timed or not, include those on the perfect crystal, and any on an element, but not those behind its hull of competing phases."]}}